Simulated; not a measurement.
{"formula": "LiYbBi", "space_group": "Pnma", "property": "Seebeck coefficient against doping and temperature", "of": {"carriers": "electrons"}, "method": {"name": "Boltzmann equation at a constant relaxation time, on HSE06's bands with spin–orbit coupling, as our own script fitted them to its levels and r²SCAN's", "program": "The DFT code and BoltzTraP2 26.3.1", "known_error": "In our tests on five undoped semimetals at 300 K, it had the wrong sign in two, and missed the measured coefficients by 8 to 79 μV/K, while it gave another, Fe₂VAl, a false gap of about 1 eV. In later tests with the DFT code on ScAs and WSi₂, whose bands overlap by over 1 eV, it had the right signs, and missed their small coefficients by up to 7 μV/K. Our only test on a doped crystal whose bands overlap by over 0.1 eV in r²SCAN was Cu₃SbSe₄, which is really a semiconductor, and there it missed measured coefficients by up to 370 μV/K."}, "notes": ["BoltzTraP2 interpolated the bands from 630 k-points that symmetry leaves distinct, and misses further points near the edges by about 6 meV.", "The undoped values hang on the gap, and the coefficient above all on the assumption that electrons and holes have the same relaxation time.", "Each mass is that of one parabolic band with as many electrons and the same conductivity or Seebeck coefficient. Those are of the electrons alone, and count the undoped crystal's own among them.", "The values without an axis are for grains of all orientations side by side.", "While one sign of carrier conducts, the coefficient depends on how the relaxation time changes with energy, and not on its length. The second set of values has scattering in proportion to the density of states, which in doped crystals missed measurements by more, nearly always falling short, and sometimes had the wrong sign.", "Doping only moves the Fermi level in the static crystal's bands, which is crude at 10²¹ per cm³. Phonon drag and polarons are left out, and whether the crystal can be so doped or so heated isn't calculated.", "The remaining notes are on the crystal's structure and ground state.", "r²SCAN binds trivalent Yb too weakly, by about 0.6 eV for each Yb atom beyond its usual error, and divalent YbCl₂ by 0.4, in our tests against measurement."], "caution": "Some of these results are doubtful; see the notes after them.", "structure": {"cell": {"a": 7.585, "b": 4.687, "c": 8.342}, "sites": [["Li", "4c", 0.1592, 0.25, 0.0745], ["Yb", "4c", 0.0087, 0.25, 0.7077], ["Bi", "4c", 0.2669, 0.25, 0.4037]], "relaxed_in": "r²SCAN+rVV10", "starting_structure": "a calculated one from the Materials Project"}, "values": {"seebeck_coefficient_microvolt_per_K": null}, "ground_state": {"method": "r²SCAN+rVV10", "program": "dft", "energy_above_hull_meV_per_atom": 0, "magnetic_order": "none"}, "notes_on_the_results": {"notes": ["The fit to HSE06's levels misses by more than our check allows. So the figures are only a guide, and aren't counted as this crystal's values.", "The bands are r²SCAN's, corrected by a fit to HSE06's own levels at 62 k-points. Near the edges the fit misses a point that is left out of it by about 100 meV, on average.", "The bands have next to no gap or overlap, against an overlap of 0.21 eV in r²SCAN with spin–orbit coupling. A narrow gap or an overlap can change much with the method, and these results with it. HSE06 was made self-consistent on a thin k-mesh, which can widen a narrow gap by about 0.05 eV. HSE06 places f bands only roughly, so these results would be unreliable if the narrow f bands of Yb lay near a band edge, which this calculation doesn't tell.", "Within 0.3 eV of their bottom, the conduction bands have minima at a point near k = (0.08, 0, 0.06) (4 valleys) and at the zone-boundary point k = (0, 0.5, 0.5) (one valley, shared by 2 bands, 0.05 eV higher). Here k is in the reciprocal axes of the conventional cell. Near the valence band's top the fit misses one of HSE06's own levels by 92 meV. Valleys with a barrier of under 15 meV between them count as one.", "If the real crystal has a gap, even HSE06 may leave it too narrow or closed, since the structure was relaxed without one, which can move the bonds that set it.", "The undoped crystal's own electrons and holes change the coefficient by 10 μV/K or more up to 10¹⁹ per cm³ at 300 K, up to 10²⁰ at 600 K and up to 10²⁰ at 900 K, and the second set's often at heavier doping and lower temperature too. Those values, of which some even have their sign reversed, hang on the gap, and on giving electrons and holes the same relaxation time.", "The highest power factor is sought among the dopings of 10¹⁷ to 10²¹ per cm³ that give the coefficient the carriers' own sign, and leave the Fermi level within 0.5 eV of the gap. At 300 K its coefficient is under 100 μV/K in size, so the carriers' own conduction of heat would leave a poor thermoelectric.", "The remaining notes are on the crystal's structure and ground state.", "r²SCAN puts ytterbium's filled 4f states too high, which often closes a gap. In that functional the crystal's electrons nearly fill whole bands, so the real one may well be a semiconductor.", "Spin–orbit coupling takes the ground state's density of states at the Fermi level from 0.22 to 4.99 per eV per atom. So large a change may come from a sharp peak, and is then unreliable."]}, "run_times": {"this_property": ["r²SCAN single point (12 atoms, 45 k-points): 13 s on 4 vCPUs (Intel Xeon).", "r²SCAN single point (12 atoms, 320 k-points): 8 s on 16 vCPUs (AMD EPYC).", "r²SCAN single point with band energies, 2 runs (12 atoms, 160 k-points): 16 s (bands at 160 k-points) and 16 s (bands at 457 k-points) on 16 vCPUs (AMD EPYC).", "r²SCAN single point with band energies, 2 runs (12 atoms, 160 k-points): 31 s (bands at 21 k-points) and 32 s (bands at 15 k-points) on 4 vCPUs (Intel Xeon).", "r²SCAN+SOC single point with band energies, 14 runs (12 atoms, 200 k-points): from 22 s (bands at 4 k-points) to 4.7 min (bands at 86 k-points) on 16 vCPUs, summing to 14 min.", "Gaussian-process model of a hybrid's correction to the bands, 5 runs: 2 to 6 s each on 4 vCPUs (AMD EPYC), summing to 16 s.", "HSE06+SOC single point with band energies, 5 runs (12 atoms, 18 k-points, light settings): from 21 min to 36 min (both of those: bands at 12 k-points) on 32 vCPUs (Intel Xeon), summing to 2.3 h.", "BoltzTraP2, band interpolation and Boltzmann transport (12 atoms, 14 bands, 630 irreducible k-points): 20 s on 4 vCPUs (AMD EPYC).", "BoltzTraP2, band interpolation and search for valleys (12 atoms, 14 bands, 630 irreducible k-points): 15 s on 4 vCPUs (AMD EPYC).", "Together these used 78 vCPU-hours."]}}